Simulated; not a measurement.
{"formula": "Ra2HoCu2CoO7", "space_group": "Pmmm", "property": "band gap", "method": {"name": "HSE06, without phonons or spin–orbit coupling", "program": "our DFT code", "known_error": "In our tests on 44 magnetic insulators of 3d metals, HSE06 missed the measured gap, mostly an edge of absorption, by 0.7 eV on average, and was usually too wide."}, "notes": ["Whether the gap is direct is judged in the zone of the magnetic cell, which is twice as large as the crystal's primitive cell and folds its bands.", "Real 4f levels can lie within the gap, and absorb light below it.", "HSE06 can hold up moments and open a false gap in a compound that is really a metal, as many with one d electron or a mixed valence are.", "HSE06 with spin–orbit coupling isn't set up here for magnets.", "Spin–orbit coupling, which is left out, may change this gap.", "The remaining notes are on the crystal's structure and ground state.", "Nearly all the compounds of Ra from which the hull is built are copies of like elements' compounds, so a missing competing phase is likelier than usual.", "Ho is calculated as trivalent, with its 4f electrons held in the core, so their moment and levels are left out. Its PAW file is pslibrary's, regenerated with an added f projector that was set by agreement with VASP.", "r²SCAN binds monovalent Cu in oxides too weakly against divalent Cu and the metal, by about 0.1 eV for each Cu atom in our test against measurement. So it makes Cu₂O unstable against CuO and Cu, though the real one is stable.", "r²SCAN+U can choose the wrong magnetic order, or give one to a crystal that really has none."], "values": {"band_gap_eV": 1.7, "gap_type": "direct", "least_direct_gap_eV": 1.7, "band_gap_with_spin_orbit_eV": null, "sizes_of_the_largest_moments_within_atomic_spheres_μB": {"Co": 1.69, "Cu": 0.67}}, "structure": {"cell": {"a": 3.87, "b": 3.872, "c": 12.103}, "sites": [["Ra", "2q", 0, 0, 0.3113], ["Ho", "1a", 0, 0, 0], ["Cu", "2t", 0.5, 0.5, 0.1277], ["Co", "1h", 0.5, 0.5, 0.5], ["O", "1d", 0.5, 0, 0.5], ["O", "2r", 0, 0.5, 0.1163], ["O", "2s", 0.5, 0, 0.1156], ["O", "2t", 0.5, 0.5, 0.3516]], "relaxed_in": "r²SCAN+U (U = 2.3 eV on Co)", "starting_structure": "a guess, made by putting other elements into another crystal's structure, with its cell estimated from like compounds, by learned potentials and a fit to DFT's volumes"}, "ground_state": {"method": "r²SCAN+U", "program": "our DFT code", "energy_above_hull_meV_per_atom": 32, "band_gap_eV": 0.35, "magnetic_order_without_4f_moments": "antiferromagnetic"}, "run_times": {"this_property": ["Our DFT code, HSE06 single point with band energies (26 atoms, 9 k-points, bands at 4 k-points, spin-polarised): 6.6 min on 32 vCPUs (AMD EPYC)."]}}